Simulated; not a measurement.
{"formula": "Y2O3", "space_group": "Ia-3", "property": "a dopant's or impurity's charge states, levels and formation energy", "of": {"defect": "interstitial Mo"}, "series": ["Guests between the atoms in Y2O3 (Ia-3)", "Mo between the atoms in different crystals"], "results": {"r²SCAN": {"method": {"name": "r²SCAN supercell at one k-point, searched from several starting structures in PBEsol, corrected for its size, and set against HSE06's band edges, with the energies of the states that are stable or nearly so from a larger supercell of 160 atoms", "program": "VASP 6.6.1 for the supercells and the alignment of the band edges, and our DFT code for the host's permittivities, gap in HSE06 and competing phases, with our own scripts for the search, the relaxations and the size correction", "known_error": "As it's run here, against 10 measured levels of interstitials (all in Si or Ge), this method was 0.08 eV off on average, or 7% of the gap (18% at worst), where guessing mid-gap is 27% off. Any that it didn't find in the gap (2) count as at its edge. That passed our mark. As it's run here, against 33 measured levels of 4d and 5d metals on a site (21 in Si or Ge), this method was 0.18 eV off on average, or 14% of the gap (35% at worst), and mostly too high, where guessing mid-gap is 26% off. Any that it didn't find in the gap (5) count as at its edge. That passed our mark. The tests of the method as it's run here weren't blind: the calculation, and our rules for which values count, were refined after results on those cases had been seen, though nothing was fitted to them. Formation energies were checked only for 8 interstitial 3d metals in Si, and were 0.43 eV (16%) from measured ones on average, and mostly too low.", "formation_energies": "They are VASP's, all lowered by 0.14 eV, which is our DFT code's difference from it on single points at a charge of +3, each with its own elements. That is because VASP's PAW files here are lighter."}, "values": {"host_band_gap_in_HSE06_eV": 5.65, "stable_charges": [6, 5, 4, 3, 2, 1, 0], "further_charges_may_be_stable": true, "transition_levels": [{"charges": "+6/+5", "above_valence_band_eV": 0.91, "below_conduction_band_eV": 4.75}, {"charges": "+5/+4", "above_valence_band_eV": 1.32, "below_conduction_band_eV": 4.34}, {"charges": "+4/+3", "above_valence_band_eV": 1.39, "below_conduction_band_eV": 4.26}, {"charges": "+3/+2", "above_valence_band_eV": 2.95, "below_conduction_band_eV": 2.71}, {"charges": "+2/+1", "above_valence_band_eV": 3.15, "below_conduction_band_eV": 2.5}, {"charges": "+1/0", "above_valence_band_eV": 4.17, "below_conduction_band_eV": 1.49}], "formation_energy_with_fermi_level_at_valence_band_top_eV": {"+6": -8.68, "+5": -7.77, "+4": -6.46, "+3": -5.07, "+2": -2.12, "+1": 1.03, "0": 5.2}, "formation_energy_with_fermi_level_in_mid_gap_eV": 3.42, "growth_for_these_energies": {"favours_the_defect": "most", "chemical_potentials_from_elements_at_0_K_eV": {"Mo": 0.0}, "in_equilibrium_with": ["elemental Mo"]}, "unpaired_electrons": {"+6": 0, "+5": 1, "+4": 2, "+3": 3, "+2": 2, "+1": 1, "0": 0}, "capture_of_a_carrier": {"charge_before": 2, "captures": "hole", "zero_phonon_line_eV": 2.95, "relaxation_energy_eV": 0.91, "mean_phonon_energy_meV": 58, "huang_rhys_factor": 15.5, "classical_barrier_to_nonradiative_capture_eV": 1.15, "emission_peak_if_radiative_eV": 2.04, "emission_width_at_300_K_eV": 0.6}}, "bader_charges": {"method": "Bader's partition of r²SCAN's density in our DFT code, on VASP's structures and spins, in units of e. They are usually much smaller than formal charges.", "by_the_cell's_charge": {"+6": {"guest": 2.76, "nearest_neighbours": [{"element": "O", "count": 6, "mean_charge": -1.25, "in_the_perfect_crystal": -1.47}]}, "+5": {"guest": 2.46, "nearest_neighbours": [{"element": "O", "count": 6, "mean_charge": -1.31, "in_the_perfect_crystal": -1.47}]}, "+4": {"guest": 2.12, "nearest_neighbours": [{"element": "O", "count": 6, "mean_charge": -1.36, "in_the_perfect_crystal": -1.47}]}, "+3": {"guest": 1.72, "nearest_neighbours": [{"element": "O", "count": 6, "mean_charge": -1.4, "in_the_perfect_crystal": -1.47}]}, "+2": {"guest": 1.31, "nearest_neighbours": [{"element": "O", "count": 6, "mean_charge": -1.42, "in_the_perfect_crystal": -1.47}]}, "+1": {"guest": 0.91, "nearest_neighbours": [{"element": "O", "count": 6, "mean_charge": -1.43, "in_the_perfect_crystal": -1.47}]}, "0": {"guest": 0.47, "nearest_neighbours": [{"element": "Y", "count": 6, "mean_charge": 2.1, "in_the_perfect_crystal": 2.21}, {"element": "O", "count": 6, "mean_charge": -1.44, "in_the_perfect_crystal": -1.47}]}}}, "second_code": {"method": "Our DFT code repeated the stable states in r²SCAN as single points on VASP's structures and spins, with its own PAW files and its own energies of the elements. It then searched each for a lower electronic state, with the spin free and the atoms held. The structures, the band edges, any change in a larger supercell and any hydrogen-like estimate are taken from the first calculation, so those aren't checked.", "levels_above_valence_band": {"(+6/+5)": {"VASP_eV": 0.91, "dft_eV": 0.93, "difference_as_percent_of_the_gap": 0.4}, "(+5/+4)": {"VASP_eV": 1.32, "dft_eV": 1.29, "difference_as_percent_of_the_gap": -0.4}, "(+4/+3)": {"VASP_eV": 1.39, "dft_eV": 1.43, "difference_as_percent_of_the_gap": 0.6}, "(+3/+2)": {"VASP_eV": 2.95, "dft_eV": 2.96, "difference_as_percent_of_the_gap": 0.2}, "(+2/+1)": {"VASP_eV": 3.15, "dft_eV": 3.17, "difference_as_percent_of_the_gap": 0.3}, "(+1/0)": {"VASP_eV": 4.17, "dft_eV": 4.18, "difference_as_percent_of_the_gap": 0.2}}, "formation_energy_from_the_elements_in_mid_gap": {"VASP_eV": 3.55, "dft_eV": 3.42, "difference_as_percent": -3.8}, "search_by_charge": {"+6": "It found no state more than 0.05 eV lower.", "+5": "It found no state more than 0.05 eV lower.", "+4": "It found no state more than 0.05 eV lower.", "+3": "It found no state more than 0.05 eV lower.", "+2": "It found no state more than 0.05 eV lower.", "+1": "It found no state more than 0.05 eV lower.", "0": "It found no state more than 0.05 eV lower."}}, "g0w0": {"method": "Our DFT code ran G₀W₀ from r²SCAN, without spin–orbit coupling, on the host's own cell, with a k-mesh of 2×2×2, and on the defect's closed shells, with the supercell's 80 sites and one k-point. A closed shell's quasiparticle gives the level with the atoms held, and our own code corrects that for the cell's size, taking its charge as a point. VASP's energy of the relaxation that follows is added where an electron leaves, and subtracted where one arrives. A level that takes several electrons at once is the mean of its steps. These levels weren't converged in the cell's size or checked against measurements, and a d or f level can depend strongly on the functional from which G₀W₀ starts.", "host's_gap_eV": 6.19, "levels": {"(+6/+5)": {"r²SCAN's_level_as_percent_of_HSE06's_gap": 16, "G₀W₀'s_level_above_its_valence_band_eV": 0.94, "as_percent_of_its_gap": 15, "steps": [{"from_charge": 6, "to_charge": 5, "G₀W₀'s_level_with_the_atoms_held_eV": 1.94, "r²SCAN's_relaxation_energy_eV": 0.96, "change_in_a_larger_supercell_eV": -0.03}]}, "(+1/0)": {"r²SCAN's_level_as_percent_of_HSE06's_gap": 74, "G₀W₀'s_level_above_its_valence_band_eV": 4.42, "as_percent_of_its_gap": 71, "steps": [{"from_charge": 0, "to_charge": 1, "G₀W₀'s_level_with_the_atoms_held_eV": 3.64, "r²SCAN's_relaxation_energy_eV": 0.81, "change_in_a_larger_supercell_eV": -0.02}]}}}}, "HSE06": {"method": {"name": "HSE06 supercell at one k-point, with the atoms relaxed from where r²SCAN left them after a search in PBEsol, and corrected for its size, with r²SCAN's changes of energy in a larger supercell of 160 atoms", "program": "Our DFT code, after the semilocal runs in VASP 6.6.1, with our own scripts for the search, the relaxations and the size correction", "known_error": "As it's run here, against 9 measured levels of interstitials (all in Si or Ge), this method was 0.13 eV off on average, or 12% of the gap (28% at worst), where guessing mid-gap is 26% off. Any that it didn't find in the gap (2) count as at its edge. That missed our pass mark, since it lacked over a fifth of the levels. It gave no value for 1 more. As it's run here, against 33 measured levels of 4d and 5d metals on a site (21 in Si or Ge), this method was 0.12 eV off on average, or 10% of the gap (32% at worst), and mostly too high, where guessing mid-gap is 26% off. Any that it didn't find in the gap (6) count as at its edge. That passed our mark. The tests of the method as it's run here weren't blind: the calculation, and our rules for which values count, were refined after results on those cases had been seen, though nothing was fitted to them."}, "values": {"host_band_gap_eV": 5.65, "stable_charges": [6, 5, 4, 3, 2, 1, 0], "further_charges_may_be_stable": true, "transition_levels": [{"charges": "+6/+5", "above_valence_band_eV": 0.72, "below_conduction_band_eV": 4.94}, {"charges": "+5/+4", "above_valence_band_eV": 1.06, "below_conduction_band_eV": 4.59}, {"charges": "+4/+3", "above_valence_band_eV": 1.42, "below_conduction_band_eV": 4.23}, {"charges": "+3/+2", "above_valence_band_eV": 2.96, "below_conduction_band_eV": 2.7}, {"charges": "+2/+1", "above_valence_band_eV": 3.24, "below_conduction_band_eV": 2.41}, {"charges": "+1/0", "above_valence_band_eV": 4.26, "below_conduction_band_eV": 1.39}], "capture_of_a_carrier": {"charge_before": 2, "captures": "hole", "zero_phonon_line_eV": 2.96, "relaxation_energy_eV": 0.97, "mean_phonon_energy_meV": 60, "huang_rhys_factor": 16.2, "classical_barrier_to_nonradiative_capture_eV": 1.02, "emission_peak_if_radiative_eV": 1.99, "emission_width_at_300_K_eV": 0.63}}}, "DD-RSH-CAM": {"method": {"name": "DD-RSH-CAM supercell at one k-point, with the atoms relaxed from where r²SCAN left them after a search in PBEsol, and corrected for its size, with r²SCAN's changes of energy in a larger supercell of 160 atoms", "program": "Our DFT code, after the semilocal runs in VASP 6.6.1, with our own scripts for the search, the relaxations and the size correction", "known_error": "As it's run here, against 9 measured levels of interstitials (all in Si or Ge), this method was 0.23 eV off on average, or 20% of the gap (54% at worst), and mostly too high, where guessing mid-gap is 26% off. Any that it didn't find in the gap (2) count as at its edge. That missed our pass mark, since it lacked over a fifth of the levels. It gave no value for 1 more. As it's run here, against 31 measured levels of 4d and 5d metals on a site (21 in Si or Ge), this method was 0.17 eV off on average, or 13% of the gap (32% at worst), and mostly too high, where guessing mid-gap is 25% off. Any that it didn't find in the gap (6) count as at its edge. That passed our mark. It gave no value for 2 more. The tests of the method as it's run here weren't blind: the calculation, and our rules for which values count, were refined after results on those cases had been seen, though nothing was fitted to them."}, "values": {"host_band_gap_eV": 7.08, "stable_charges": [6, 5, 4, 3, 2, 1, 0], "further_charges_may_be_stable": true, "transition_levels": [{"charges": "+6/+5", "above_valence_band_eV": 1.44, "below_conduction_band_eV": 5.64}, {"charges": "+5/+4", "above_valence_band_eV": 1.73, "below_conduction_band_eV": 5.35}, {"charges": "+4/+3", "above_valence_band_eV": 2.36, "below_conduction_band_eV": 4.72}, {"charges": "+3/+2", "above_valence_band_eV": 4.16, "below_conduction_band_eV": 2.92}, {"charges": "+2/+1", "above_valence_band_eV": 4.41, "below_conduction_band_eV": 2.67}, {"charges": "+1/0", "above_valence_band_eV": 5.46, "below_conduction_band_eV": 1.62}], "capture_of_a_carrier": {"charge_before": 2, "captures": "hole", "zero_phonon_line_eV": 4.16, "relaxation_energy_eV": 1.08, "mean_phonon_energy_meV": 61, "huang_rhys_factor": 17.7, "classical_barrier_to_nonradiative_capture_eV": 2.21, "emission_peak_if_radiative_eV": 3.09, "emission_width_at_300_K_eV": 0.66}}}}, "agreement": "The functionals r²SCAN, HSE06 and DD-RSH-CAM agree that this defect can turn positive (a donor level), and that it is stable at a charge of +6, +5, +4, +3, +2, +1 and 0. A level counts here however deep it is, and needn't dope the crystal. Further charges may be stable in each. Of the levels that can be compared, (+4/+3) differs most: r²SCAN, HSE06 and DD-RSH-CAM put it 25%, 25% and 33% of the way up their gaps, and differ by 8% of the gap. These results aren't independent: the hybrids start from r²SCAN's structures and spins, or from each other's, and try no other charge, and r²SCAN takes HSE06's band edges.", "formation_energy_from_the_elements_in_mid_gap": {"about": "The guest comes from its element at 0 K, and any atom that it replaces returns to its own, so no compound limits their chemical potentials. The Fermi level is in the middle of HSE06's gap, and each method has its own lowest charge there. The elements have r²SCAN's structures and magnetic orders in each method, but for weak moments and moves worth under 0.05 eV, and any change that r²SCAN found in a larger supercell is added in each. Unless it's noted otherwise, the r²SCAN and rev-vdW-DF2 values are VASP's, shifted by our DFT code's difference from it on single points in r²SCAN. The HSE06 value comes from the same code and supercells as its levels, with no dispersion forces. The rev-vdW-DF2 value comes from single points in VASP on r²SCAN's structures and spins, at each charge within 0.5 eV of the lowest in r²SCAN. HSE06's and rev-vdW-DF2's formation energies haven't been checked against measurements. The charge in mid-gap is +3 in r²SCAN, +3 in HSE06, +2 in rev-vdW-DF2. HSE06's value rests on elemental Mo, and a hybrid is poorly suited to a metal with partly filled d bands.", "r²SCAN": {"program": "VASP, shifted towards our DFT code", "charge": 3, "energy_eV": 3.42}, "HSE06": {"program": "our DFT code", "charge": 3, "energy_eV": 3.19, "by_charge_with_fermi_level_at_valence_band_top_eV": {"+6": -8.49, "+5": -7.78, "+4": -6.71, "+3": -5.3, "+2": -2.34, "+1": 0.9, "0": 5.16}}, "rev-vdW-DF2": {"program": "VASP, shifted towards our DFT code", "charge": 2, "energy_eV": 3.81}, "agreement": {"on_the_sign": "they agree", "spread_eV": 0.62, "spread_as_percent_of_the_mean_size": 18}}, "explaining_quantities": {"about": "These are for the first supercell, and the charges that came out stable, except those whose energy is only an estimate. Each functional relaxes from the last one's structure, and stops once it's predicted to gain under 8 meV more (16 in r²SCAN, after its first step), so distances may be a few hundredths of an Å off its own minimum, or still the last one's. One k-point can split bonds that should be equal, by as much as 6% for a soft centre in a narrow gap, and so a splitting of that size doesn't show a real distortion. A guest's move off its site may be false too. Orbitals are Kohn–Sham ones at the supercell's one k-point, which misses the band edges, and count from that functional's own valence-band top with no correction for the cell's charge, so they aren't transition levels. The nearest atoms needn't all be bonded.", "host_band_edges_on_r²SCAN's_structure_with_the_mean_potentials_aligned": {"r²SCAN": {"valence_band_top_eV": 0.0, "conduction_band_bottom_eV": 4.67}, "HSE06": {"valence_band_top_eV": -0.74, "conduction_band_bottom_eV": 4.92}}, "host_static_permittivity_in_r²SCAN_principal_values": [12.8, 12.8, 12.8], "r²SCAN": {"moments_and_shares": "within VASP's atomic spheres", "by_charge": {"+6": {"nearest_atoms_Å": {"O": [1.92, 1.92, 1.92, 1.96, 1.96, 1.97]}, "largest_move_of_a_host_atom_Å": 0.78, "the_cell's_moment_μB": 0, "highest_filled_orbital": {"eV": -0.25, "percent_on_the_guest": 0}, "lowest_empty_orbital": {"eV": 1.8, "percent_on_the_guest": 67}}, "+5": {"nearest_atoms_Å": {"O": [1.89, 1.95, 1.98, 2.04, 2.05, 2.15]}, "largest_move_of_a_host_atom_Å": 0.7, "the_cell's_moment_μB": 1, "moment_on_the_guest_μB": 0.79, "highest_filled_orbital": {"eV": 1.15, "percent_on_the_guest": 63}, "lowest_empty_orbital": {"eV": 2.0, "percent_on_the_guest": 67}}, "+4": {"nearest_atoms_Å": {"O": [2.02, 2.02, 2.06, 2.06, 2.08, 2.08]}, "largest_move_of_a_host_atom_Å": 0.41, "the_cell's_moment_μB": 2, "moment_on_the_guest_μB": 1.47, "highest_filled_orbital": {"eV": 1.23, "percent_on_the_guest": 62}, "lowest_empty_orbital": {"eV": 1.98, "percent_on_the_guest": 75}}, "+3": {"nearest_atoms_Å": {"O": [2.13, 2.13, 2.13, 2.13, 2.13, 2.14]}, "largest_move_of_a_host_atom_Å": 0.25, "the_cell's_moment_μB": 3, "moment_on_the_guest_μB": 2.28, "highest_filled_orbital": {"eV": 1.37, "percent_on_the_guest": 73}, "lowest_empty_orbital": {"eV": 3.18, "percent_on_the_guest": 64}}, "+2": {"nearest_atoms_Å": {"O": [2.18, 2.18, 2.2, 2.2, 2.21, 2.21]}, "largest_move_of_a_host_atom_Å": 0.22, "the_cell's_moment_μB": 2, "moment_on_the_guest_μB": 1.55, "highest_filled_orbital": {"eV": 2.49, "percent_on_the_guest": 66}, "lowest_empty_orbital": {"eV": 3.11, "percent_on_the_guest": 65}}, "+1": {"nearest_atoms_Å": {"O": [2.25, 2.25, 2.25, 2.25, 2.25, 2.25], "Y": [2.81, 2.81, 2.81, 2.81, 2.81, 2.81]}, "largest_move_of_a_host_atom_Å": 0.14, "the_cell's_moment_μB": 1, "moment_on_the_guest_μB": 0.75, "highest_filled_orbital": {"eV": 2.53, "percent_on_the_guest": 66}, "lowest_empty_orbital": {"eV": 3.92, "percent_on_the_guest": 68}}, "0": {"nearest_atoms_Å": {"O": [2.3, 2.3, 2.3, 2.3, 2.3, 2.3], "Y": [2.76, 2.76, 2.76, 2.77, 2.77, 2.77]}, "largest_move_of_a_host_atom_Å": 0.1, "the_cell's_moment_μB": 0, "highest_filled_orbital": {"eV": 3.18, "percent_on_the_guest": 69}, "lowest_empty_orbital": {"eV": 4.95, "percent_on_the_guest": 1}}}}, "HSE06": {"moments_and_shares": "Hirshfeld's and Voronoi's, in our DFT code", "by_charge": {"+6": {"nearest_atoms_Å": {"O": [1.9, 1.9, 1.9, 1.95, 1.95, 1.95]}, "largest_move_of_a_host_atom_Å": 0.77, "the_cell's_moment_μB": 0, "highest_filled_orbital": {"eV": -0.26, "percent_on_the_guest": 0}, "lowest_empty_orbital": {"eV": 2.96, "percent_on_the_guest": 53}}, "+5": {"nearest_atoms_Å": {"O": [1.87, 1.91, 1.96, 2.03, 2.04, 2.15]}, "largest_move_of_a_host_atom_Å": 0.69, "the_cell's_moment_μB": 1, "moment_on_the_guest_μB": 0.73, "highest_filled_orbital": {"eV": 1.1, "percent_on_the_guest": 51}, "lowest_empty_orbital": {"eV": 3.31, "percent_on_the_guest": 54}}, "+4": {"nearest_atoms_Å": {"O": [2.0, 2.0, 2.04, 2.04, 2.07, 2.07]}, "largest_move_of_a_host_atom_Å": 0.43, "the_cell's_moment_μB": 2, "moment_on_the_guest_μB": 1.37, "highest_filled_orbital": {"eV": 1.36, "percent_on_the_guest": 50}, "lowest_empty_orbital": {"eV": 3.38, "percent_on_the_guest": 61}}, "+3": {"nearest_atoms_Å": {"O": [2.12, 2.12, 2.12, 2.12, 2.12, 2.12]}, "largest_move_of_a_host_atom_Å": 0.26, "the_cell's_moment_μB": 3, "moment_on_the_guest_μB": 2.15, "highest_filled_orbital": {"eV": 1.48, "percent_on_the_guest": 62}, "lowest_empty_orbital": {"eV": 4.41, "percent_on_the_guest": 48}}, "+2": {"nearest_atoms_Å": {"O": [2.17, 2.17, 2.2, 2.2, 2.2, 2.2]}, "largest_move_of_a_host_atom_Å": 0.21, "the_cell's_moment_μB": 2, "moment_on_the_guest_μB": 1.47, "highest_filled_orbital": {"eV": 2.73, "percent_on_the_guest": 58}, "lowest_empty_orbital": {"eV": 4.39, "percent_on_the_guest": 51}}, "+1": {"nearest_atoms_Å": {"O": [2.25, 2.25, 2.25, 2.25, 2.25, 2.25], "Y": [2.8, 2.8, 2.8, 2.81, 2.81, 2.81]}, "largest_move_of_a_host_atom_Å": 0.14, "the_cell's_moment_μB": 1, "moment_on_the_guest_μB": 0.73, "highest_filled_orbital": {"eV": 2.82, "percent_on_the_guest": 59}, "lowest_empty_orbital": {"eV": 5.18, "percent_on_the_guest": 49}}, "0": {"nearest_atoms_Å": {"O": [2.3, 2.3, 2.3, 2.3, 2.3, 2.3], "Y": [2.76, 2.76, 2.76, 2.76, 2.76, 2.76]}, "largest_move_of_a_host_atom_Å": 0.1, "the_cell's_moment_μB": 0, "highest_filled_orbital": {"eV": 3.63, "percent_on_the_guest": 58}, "lowest_empty_orbital": {"eV": 5.95, "percent_on_the_guest": 1}}}}, "DD-RSH-CAM": {"moments_and_shares": "Hirshfeld's and Voronoi's, in our DFT code", "by_charge": {"+6": {"nearest_atoms_Å": {"O": [1.87, 1.87, 1.87, 1.93, 1.93, 1.93]}, "largest_move_of_a_host_atom_Å": 0.74, "the_cell's_moment_μB": 0, "highest_filled_orbital": {"eV": -0.27, "percent_on_the_guest": 0}, "lowest_empty_orbital": {"eV": 4.71, "percent_on_the_guest": 53}}, "+5": {"nearest_atoms_Å": {"O": [1.86, 1.89, 1.95, 2.02, 2.03, 2.15]}, "largest_move_of_a_host_atom_Å": 0.71, "the_cell's_moment_μB": 1, "moment_on_the_guest_μB": 0.77, "highest_filled_orbital": {"eV": 0.96, "percent_on_the_guest": 49}, "lowest_empty_orbital": {"eV": 5.0, "percent_on_the_guest": 54}}, "+4": {"nearest_atoms_Å": {"O": [1.99, 1.99, 2.03, 2.03, 2.07, 2.07]}, "largest_move_of_a_host_atom_Å": 0.44, "the_cell's_moment_μB": 2, "moment_on_the_guest_μB": 1.44, "highest_filled_orbital": {"eV": 1.32, "percent_on_the_guest": 50}, "lowest_empty_orbital": {"eV": 5.16, "percent_on_the_guest": 62}}, "+3": {"nearest_atoms_Å": {"O": [2.11, 2.11, 2.11, 2.11, 2.11, 2.11]}, "largest_move_of_a_host_atom_Å": 0.26, "the_cell's_moment_μB": 3, "moment_on_the_guest_μB": 2.24, "highest_filled_orbital": {"eV": 1.41, "percent_on_the_guest": 62}, "lowest_empty_orbital": {"eV": 6.23, "percent_on_the_guest": 44}}, "+2": {"nearest_atoms_Å": {"O": [2.16, 2.16, 2.19, 2.19, 2.2, 2.2]}, "largest_move_of_a_host_atom_Å": 0.21, "the_cell's_moment_μB": 2, "moment_on_the_guest_μB": 1.53, "highest_filled_orbital": {"eV": 3.14, "percent_on_the_guest": 60}, "lowest_empty_orbital": {"eV": 6.25, "percent_on_the_guest": 46}}, "+1": {"nearest_atoms_Å": {"O": [2.25, 2.25, 2.25, 2.25, 2.25, 2.25], "Y": [2.8, 2.8, 2.8, 2.8, 2.8, 2.8]}, "largest_move_of_a_host_atom_Å": 0.13, "the_cell's_moment_μB": 1, "moment_on_the_guest_μB": 0.75, "highest_filled_orbital": {"eV": 3.22, "percent_on_the_guest": 61}, "lowest_empty_orbital": {"eV": 6.95, "percent_on_the_guest": 43}}, "0": {"nearest_atoms_Å": {"O": [2.3, 2.3, 2.3, 2.3, 2.3, 2.3], "Y": [2.75, 2.75, 2.75, 2.76, 2.76, 2.76]}, "largest_move_of_a_host_atom_Å": 0.09, "the_cell's_moment_μB": 0, "highest_filled_orbital": {"eV": 4.14, "percent_on_the_guest": 59}, "lowest_empty_orbital": {"eV": 7.41, "percent_on_the_guest": 1}}}}}, "structure": {"host": {"relaxed_in": "r²SCAN", "relaxed_by": "our DFT code", "cell": {"a": 10.609}, "sites": [["Y", "8a", 0, 0, 0], ["Y", "24d", 0.2826, 0, 0.25], ["O", "48e", 0.0983, 0.1408, 0.6299]], "starting_structure": "a measured one from the Crystallography Open Database"}, "defect_in_r²SCAN": {"supercell_vectors_Å": [[0.0, 0.0, -10.609], [0.0, 10.609, 0.0], [10.609, 0.0, 0.0]], "the_16_nearest_atoms_from_the_guest_by_charge_Å": {"+6": [["O", -1.92, 0.05, 0.04], ["O", 0.05, 0.04, -1.92], ["O", 0.04, -1.92, 0.06], ["O", -0.12, 1.96, 0.12], ["O", 0.11, -0.11, 1.96], ["O", 1.96, 0.11, -0.11], ["Y", 1.62, 1.93, -1.46], ["Y", 1.94, -1.46, 1.63], ["Y", -1.47, 1.63, 1.94], ["Y", -1.7, -1.69, -1.69], ["O", -0.16, -2.8, -2.71], ["O", -2.72, -0.15, -2.79], ["O", -2.8, -2.72, -0.15], ["O", 2.65, 2.98, 0.17], ["O", 2.98, 0.16, 2.66], ["O", 0.16, 2.65, 2.99]], "+5": [["O", 0.03, 1.89, 0.1], ["O", -0.1, -1.94, 0.15], ["O", 0.05, -0.07, -1.98], ["O", -2.04, -0.09, 0.07], ["O", 2.04, -0.1, -0.15], ["O", 0.08, 0.16, 2.15], ["Y", -1.71, 1.6, -1.65], ["Y", 1.92, 1.4, 1.64], ["Y", -1.47, -1.54, 1.96], ["Y", 1.61, -1.91, -1.46], ["O", -0.21, 2.79, -2.67], ["O", -2.81, 2.71, -0.16], ["O", -2.76, 0.14, -2.82], ["O", 2.63, -3.0, 0.17], ["O", 2.94, 2.73, 0.18], ["O", 0.14, -2.67, 3.0]], "+4": [["O", -0.82, -1.22, 1.38], ["O", 0.83, 1.22, -1.38], ["O", -1.4, -0.9, -1.22], ["O", 1.4, 0.9, 1.22], ["O", -1.23, 1.4, 0.92], ["O", 1.23, -1.4, -0.92], ["Y", 0.28, 2.93, 0.04], ["Y", -0.28, -2.93, -0.03], ["Y", -2.93, 0.0, 0.29], ["Y", 2.93, 0.0, -0.29], ["Y", 0.02, -0.31, -2.93], ["Y", -0.02, 0.31, 2.93], ["O", -1.16, 1.3, -3.76], ["O", -1.31, 3.76, -1.15], ["O", 1.16, -1.3, 3.76], ["O", 1.31, -3.76, 1.15]], "+3": [["O", 1.0, 1.23, -1.43], ["O", -1.0, -1.23, 1.43], ["O", -1.43, -1.0, -1.23], ["O", 1.43, 1.0, 1.23], ["O", -1.23, 1.43, 1.0], ["O", 1.23, -1.43, -1.0], ["Y", -2.88, -0.02, 0.31], ["Y", 2.88, 0.02, -0.31], ["Y", -0.31, -2.88, -0.02], ["Y", 0.32, 2.88, 0.02], ["Y", 0.02, -0.31, -2.89], ["Y", -0.02, 0.31, 2.89], ["O", -3.74, 1.15, -1.3], ["O", 3.74, -1.15, 1.3], ["O", -1.3, 3.74, -1.15], ["O", 1.3, -3.74, 1.15]], "+2": [["O", 1.46, 1.03, 1.25], ["O", -1.46, -1.03, -1.25], ["O", 1.07, 1.23, -1.48], ["O", -1.07, -1.23, 1.48], ["O", -1.26, 1.46, 1.09], ["O", 1.26, -1.46, -1.09], ["Y", -0.31, -2.79, -0.02], ["Y", 0.31, 2.79, 0.02], ["Y", -2.85, -0.01, 0.33], ["Y", 2.85, 0.01, -0.33], ["Y", 0.04, -0.32, -2.87], ["Y", -0.04, 0.32, 2.87], ["O", -1.3, 3.72, -1.16], ["O", 1.3, -3.72, 1.16], ["O", -1.15, 1.3, -3.73], ["O", 1.15, -1.3, 3.73]], "+1": [["O", -1.26, 1.5, 1.12], ["O", 1.26, -1.5, -1.11], ["O", 1.11, 1.26, -1.5], ["O", -1.12, -1.26, 1.5], ["O", -1.5, -1.11, -1.26], ["O", 1.5, 1.11, 1.26], ["Y", -0.32, -2.79, -0.02], ["Y", 0.32, 2.79, 0.02], ["Y", -0.02, 0.32, 2.79], ["Y", 0.02, -0.32, -2.79], ["Y", 2.79, 0.02, -0.32], ["Y", -2.79, -0.02, 0.32], ["O", -1.29, 3.72, -1.16], ["O", 1.3, -3.72, 1.16], ["O", -3.72, 1.16, -1.3], ["O", 3.72, -1.16, 1.29]], "0": [["O", -1.25, 1.53, 1.18], ["O", 1.18, 1.25, -1.53], ["O", -1.53, -1.18, -1.25], ["O", 1.25, -1.53, -1.17], ["O", 1.53, 1.17, 1.25], ["O", -1.17, -1.25, 1.53], ["Y", 0.31, 2.74, -0.01], ["Y", -0.01, -0.31, -2.74], ["Y", -2.74, 0.01, 0.32], ["Y", -0.31, -2.75, 0.01], ["Y", 0.02, 0.31, 2.75], ["Y", 2.75, -0.01, -0.31], ["O", -1.29, 3.73, -1.16], ["O", -3.73, 1.16, -1.29], ["O", -1.17, 1.29, -3.73], ["O", 3.74, -1.17, 1.3]]}}}, "notes": {"on all the methods": ["Charges from +6 to 0 were calculated, in a supercell of 80 atoms whose images lie 10.6 Å apart. There, at one mean-value k-point, away from Γ, VASP relaxed 116 defect structures with PBEsol, and then, with r²SCAN, the best at each charge that the defect held. A relaxation stops, often at its first step in the second functional, once it is predicted to gain under 4 meV more in the first or 8 meV in the second (16 after its first step), and that gain is counted. One that runs out of steps may have up to 50 meV left. The size correction (after Kumagai and Oba) uses a static permittivity of 12.8. Of the structures in PBEsol, 84 began from random places, at charges of +6, +5, +4, +3, +2, +1 and 0. Where PBEsol left other forms near the best there, the lowest few were relaxed in r²SCAN too. That stage found no clearly lower state that is counted. Since the first supercell's size can decide between close structures, four more of them, at charges of +6 and +5, were relaxed in r²SCAN in a larger one too. So were two that came of relaxing a winner's structure at a nearby charge in the first supercell, at charges of +4 and +3. For the charge +6 such a structure lies 0.63 eV (11% of HSE06's gap) below the earlier choice there, and 0.07 eV below it in the first supercell. It takes that one's place in both cells. For the charge +5 such a structure lies 0.27 eV (5% of HSE06's gap) below the earlier choice there, and 0.20 eV above it in the first supercell. It takes that one's place in both cells. A structure that was replaced didn't go on to the hybrids, in which it could be the lower.", "Only its likeliest places and some random ones were calculated, so a lower one may have been missed.", "A guest that takes a host atom's site, and leaves that atom between the others, can count as this defect too, but the search often misses such forms. The values aren't compared with those of the two as separate defects, which may cost less.", "Only the nearest neighbours are listed, so longer bonds may be left out.", "Every value leaves out spin–orbit coupling, which in r²SCAN hardly changes the host's gap.", "The host was relaxed with its symmetry kept. On a coarser k-mesh that both codes took, VASP's gap with the supercell's PAW files differs from our DFT code's in HSE06 by −0.007 eV (−0.1%), and in DD-RSH-CAM by −0.018 eV (−0.3%).", "DD-RSH-CAM's share of exact exchange comes from the electronic permittivity in r²SCAN, and wasn't made self-consistent. Fitted to the screening in the random-phase approximation on r²SCAN's bands, its inverse range is 1.37 Å⁻¹.", "The search can still miss a lower structure. In 91 settled defects of a random sample, twelve further random starting structures at each charge that they held lowered the least energy at some Fermi level by over 0.1 eV in 11, in r²SCAN's first supercell. The median of those falls was 0.4 eV (17% of the gap), and the largest 1.9 eV. Counting unstable charges too, 27 of 424 states fell by over 0.1 eV. This record's values include no such further random structures.", "To scale any error here, 0.1 eV is 1.8% of this crystal's gap in HSE06. The tests and other runs of ours that the methods' notes cite mostly used earlier builds of the programs."], "on r²SCAN": ["Aligned by the mean electrostatic potential, HSE06's valence-band top lies 0.74 eV below r²SCAN's, and its conduction-band bottom 0.24 eV above r²SCAN's, whose gap is 4.67 eV with the supercell's settings. Unless it is said below, a deep level stays put while those edges move, so its depth changes by that edge's shift.", "With r²SCAN, VASP also relaxed the states that are stable or nearly so in a larger supercell, of 160 atoms whose images lie 15.0 Å apart, and corrected them likewise. That changed their energies by −0.19 eV at +6, −0.22 eV at +5, +0.13 eV at +4, +0.03 eV at +3, +0.02 eV at +2, −0.01 eV at +1 and −0.03 eV at 0. The results include those changes, while the structures and the relaxation that follows a capture are the first cell's. Any other charge takes the change of the nearest one that was repeated, or of that one's earlier structure where the larger cell chose another. Counting from the valence-band top, and with the structures that the larger cell chose, the first cell alone gave (+6/+5) at 0.94 eV; (+5/+4) at 0.97 eV; (+4/+3) at 1.49 eV; (+3/+2) at 2.96 eV; (+2/+1) at 3.18 eV; (+1/0) at 4.19 eV. A still larger cell might move (+5/+4) by up to as much again, either way.", "At a charge of +4, with two unpaired electrons and 80% of the atoms' spin on one Mo, it has 6 O at 2.02 to 2.08 Å. At a charge of +3, with three unpaired electrons and 83% of the atoms' spin on one Mo, it has 6 O at 2.13 Å. At a charge of +5, with one unpaired electron and 76% of the atoms' spin on one Mo, it has 6 O at 1.89 to 2.15 Å. At a charge of +2, with two unpaired electrons and 83% of the atoms' spin on one Mo, it has 6 O at 2.18 to 2.21 Å. At a charge of +6, it has 6 O at 1.92 to 1.97 Å, and one Y atom has moved 0.8 Å away from it.", "At a charge of +2 the defect can capture a hole from the valence-band top, which frees 2.95 eV. The atoms then move, by 1.7 amu^½ Å in mass-weighted distance, and give 0.91 eV to phonons, so the emission peaks at 2.04 eV. Of that relaxation, 0.35 eV is the correction for the cell's size, mostly for the ions' polarisation beyond it. The motion and its forces are only those within the cell. By the forces that set off that motion, the phonons' mean energy is 58 meV, and so the Huang–Rhys factor is 16. That makes the band 0.54 eV wide at half its height in the cold, and 0.60 eV at 300 K. The two states' parabolas cross 1.1 eV up, which is the classical barrier to capture without light. Any error in HSE06's gap passes into these energies. Stiff modes rule the phonons' mean energy, so the Huang–Rhys factor is a lower bound. This isn't the light of a transition within Mo's own d or f shells, which wasn't calculated. The hole is taken from its band's edge, though by this method it first traps itself in this crystal, by 0.51 eV, which would lower the zero-phonon line by as much. In our tests of an earlier version of this method in GaN, emission peaks were 0.15 to 0.9 eV too low, or 4 to 26% of its gap.", "Where Mo has a partly filled d or f shell, its levels are less sure, since r²SCAN misplaces such a shell. No run was made at a negative charge, since the search stops where PBEsol shows no level of the defect's own for more electrons, so such a state isn't ruled out. At a charge of +6 the correction for the cell's size is 6.0 eV. It takes the charge as a point, and hasn't been tested here at so high a charge, so what rests on that state is less sure than usual.", "With the Fermi level less than 1.69 eV above the valence-band top its energy is below zero, so it would form until it had pushed the Fermi level back.", "The size correction reaches 6.0 eV in the first supercell, so the energy at a charge of +6, +5, +4 and +3 is less sure. The charges +4 and +2 are stable by 0.10 eV at most, which is within this method's error, so they may not all be stable. Its structure at a charge of +1 and 0 isn't described here, and may differ by bonds that are broken or made. HSE06 often makes so wide a gap too narrow, by a few tenths of an eV or, in the widest, by over 2 eV, so levels may lie further from one edge or both than is given, and one just inside the true gap may be missed. The edges' error also passes into the formation energies of charged states, and of those with a shallow or localised carrier.", "The chemical potentials rest on energies at 0 K in r²SCAN, by our DFT code, of the elements, the host and any competing phases, each relaxed within its symmetry and searched for lower magnetic states in small cells. Those phases were picked from lists of known and predicted crystals by earlier calculations and learned potentials' estimates, so one may have been missed. Unmeasured cells that seem to be only the host with a little of the guest weren't counted."], "on HSE06": ["Our DFT code then relaxed the perfect cell and seven of the defect's structures in HSE06, on the same lattice. The perfect cell's atoms hardly moved. The valence-band top and the gap of 5.65 eV are HSE06's by our DFT code for the crystal's own cell, whose atoms were relaxed likewise, but on a k-mesh and with its symmetry kept. That hardly changed the gap.", "At each structure's end our DFT code searched for a lower electronic state, with the net spin free. The atoms were held in that search, so it can miss a state that is lower only once they have moved. For the states that count it found none more than 0.03 eV lower.", "With r²SCAN, VASP also relaxed the states that are stable or nearly so in a larger supercell, of 160 atoms whose images lie 15.0 Å apart, and corrected them likewise. That changed their energies by −0.19 eV at +6, −0.22 eV at +5, +0.13 eV at +4, +0.03 eV at +3, +0.02 eV at +2, −0.01 eV at +1 and −0.03 eV at 0. HSE06 wasn't run in that cell, and its energies at those charges are given the same changes. A still larger cell might move a level by up to as much again, either way. Any other charge takes the change of the nearest one that was repeated, or of that one's earlier structure where the larger cell chose another.", "As the Fermi level rises through the gap, the defect's charge goes from +6 to +5, then +4, then +3, then +2, then +1, then 0. (+6/+5) lies 0.72 eV above the valence-band top and 4.94 eV below the conduction-band bottom. (+5/+4) lies 1.06 eV above the valence-band top and 4.59 eV below the conduction-band bottom. (+4/+3) lies 1.42 eV above the valence-band top and 4.23 eV below the conduction-band bottom. (+3/+2) lies 2.96 eV above the valence-band top and 2.70 eV below the conduction-band bottom. (+2/+1) lies 3.24 eV above the valence-band top and 2.41 eV below the conduction-band bottom. (+1/0) lies 4.26 eV above the valence-band top and 1.39 eV below the conduction-band bottom. No negative state was found to be stable in the gap.", "Counting from the valence-band top, the study from r²SCAN's energies, in the same gap, has (+6/+5) at 0.91 eV; (+5/+4) at 1.32 eV; (+4/+3) at 1.39 eV; (+3/+2) at 2.95 eV; (+2/+1) at 3.15 eV; (+1/0) at 4.17 eV.", "At a charge of +4, with two unpaired electrons and 68% of the atoms' spin on one Mo, it has 6 O at 2.00 to 2.07 Å. At a charge of +5, with one unpaired electron and 69% of the atoms' spin on one Mo, it has 6 O at 1.87 to 2.15 Å. At a charge of +3, with three unpaired electrons and 72% of the atoms' spin on one Mo, it has 6 O at 2.12 Å. At a charge of +6, it has 6 O at 1.90 to 1.95 Å, and one Y atom has moved 0.8 Å away from it. At a charge of +2, with two unpaired electrons and 73% of the atoms' spin on one Mo, it has 6 O at 2.17 to 2.20 Å.", "The defect's own relaxation in HSE06 gained 0.07 eV at +6, 0.06 eV at +5, 0.03 eV at +4, 0.02 eV at +3, 0.01 eV at +2, 0.01 eV at +1 and 0.01 eV at 0.", "At a charge of +2 the defect can capture a hole from the valence-band top, which frees 2.96 eV. The atoms then move, by 1.7 amu^½ Å in mass-weighted distance, and give 0.97 eV to phonons, so the emission peaks at 1.99 eV. Of that relaxation, 0.36 eV is the correction for the cell's size, mostly for the ions' polarisation beyond it. The motion and its forces are only those within the cell. By the forces that set off that motion, the phonons' mean energy is 60 meV, and so the Huang–Rhys factor is 16. That makes the band 0.57 eV wide at half its height in the cold, and 0.63 eV at 300 K. The two states' parabolas cross 1.0 eV up, which is the classical barrier to capture without light. Any error in HSE06's gap passes into these energies. Stiff modes rule the phonons' mean energy, so the Huang–Rhys factor is a lower bound. This isn't the light of a transition within Mo's own d or f shells, which wasn't calculated. This hybrid's light, as it's calculated here, wasn't checked against measurement.", "Where Mo has a partly filled d or f shell, its levels are less sure, since its starting structures and spins come from semilocal functionals, and a hybrid too can misplace such a shell. No run was made at a negative charge, since the search stops where PBEsol shows no level of the defect's own for more electrons, so such a state isn't ruled out. At a charge of +6 the correction for the cell's size is 4.8 eV. It takes the charge as a point, and hasn't been tested here at so high a charge, so what rests on that state is less sure than usual.", "HSE06 often makes so wide a gap too narrow, by a few tenths of an eV or, in the widest, by over 2 eV, so levels may lie further from one edge or both than is given, and one just inside the true gap may be missed."], "on DD-RSH-CAM": ["Our DFT code then relaxed the perfect cell and seven of the defect's structures in DD-RSH-CAM, on the same lattice. The perfect cell's atoms moved by up to 0.01 Å, which gained 0.03 eV, and the defect's structures were given the same moves beforehand. The valence-band top and the gap of 7.08 eV are DD-RSH-CAM's by our DFT code for the crystal's own cell, whose atoms were relaxed likewise, but on a k-mesh and with its symmetry kept. That hardly changed the gap. DD-RSH-CAM's share of exact exchange falls from 100% at short range to 27% at long range, which is the inverse of the crystal's electronic permittivity, and is half way between at 0.3 Å.", "At each structure's end our DFT code searched for a lower electronic state, with the net spin free. The atoms were held in that search, so it can miss a state that is lower only once they have moved. For the states that count it found none more than 0.03 eV lower.", "With r²SCAN, VASP also relaxed the states that are stable or nearly so in a larger supercell, of 160 atoms whose images lie 15.0 Å apart, and corrected them likewise. That changed their energies by −0.19 eV at +6, −0.22 eV at +5, +0.13 eV at +4, +0.03 eV at +3, +0.02 eV at +2, −0.01 eV at +1 and −0.03 eV at 0. DD-RSH-CAM wasn't run in that cell, and its energies at those charges are given the same changes. A still larger cell might move a level by up to as much again, either way. Any other charge takes the change of the nearest one that was repeated, or of that one's earlier structure where the larger cell chose another.", "As the Fermi level rises through the gap, the defect's charge goes from +6 to +5, then +4, then +3, then +2, then +1, then 0. (+6/+5) lies 1.44 eV above the valence-band top and 5.64 eV below the conduction-band bottom. (+5/+4) lies 1.73 eV above the valence-band top and 5.35 eV below the conduction-band bottom. (+4/+3) lies 2.36 eV above the valence-band top and 4.72 eV below the conduction-band bottom. (+3/+2) lies 4.16 eV above the valence-band top and 2.92 eV below the conduction-band bottom. (+2/+1) lies 4.41 eV above the valence-band top and 2.67 eV below the conduction-band bottom. (+1/0) lies 5.46 eV above the valence-band top and 1.62 eV below the conduction-band bottom. No negative state was found to be stable in the gap.", "Counting from the valence-band top, the study from r²SCAN's energies, in HSE06's gap of 5.7 eV, has (+6/+5) at 0.91 eV; (+5/+4) at 1.32 eV; (+4/+3) at 1.39 eV; (+3/+2) at 2.95 eV; (+2/+1) at 3.15 eV; (+1/0) at 4.17 eV. That puts (+6/+5) 4.75 eV, (+5/+4) 4.34 eV, (+4/+3) 4.26 eV, (+3/+2) 2.71 eV, (+2/+1) 2.50 eV and (+1/0) 1.49 eV below HSE06's conduction-band bottom.", "At a charge of +4, with two unpaired electrons and 72% of the atoms' spin on one Mo, it has 6 O at 1.99 to 2.07 Å. At a charge of +5, with one unpaired electron and 71% of the atoms' spin on one Mo, it has 6 O at 1.86 to 2.15 Å, and one O atom has moved 0.7 Å towards it. At a charge of +3, with three unpaired electrons and 75% of the atoms' spin on one Mo, it has 6 O at 2.11 Å. At a charge of +6, it has 6 O at 1.87 to 1.93 Å, and one Y atom has moved 0.7 Å away from it. At a charge of +2, with two unpaired electrons and 77% of the atoms' spin on one Mo, it has 6 O at 2.16 to 2.20 Å.", "The defect's own relaxation in DD-RSH-CAM gained 0.32 eV at +6, 0.21 eV at +5, 0.10 eV at +4, 0.05 eV at +3, 0.02 eV at +2, 0.01 eV at +1 and 0.01 eV at 0.", "At a charge of +2 the defect can capture a hole from the valence-band top, which frees 4.16 eV. The atoms then move, by 1.9 amu^½ Å in mass-weighted distance, and give 1.08 eV to phonons, so the emission peaks at 3.09 eV. Of that relaxation, 0.37 eV is the correction for the cell's size, mostly for the ions' polarisation beyond it. The motion and its forces are only those within the cell. By the forces that set off that motion, the phonons' mean energy is 61 meV, and so the Huang–Rhys factor is 18. That makes the band 0.60 eV wide at half its height in the cold, and 0.66 eV at 300 K. The two states' parabolas cross 2.2 eV up, which is the classical barrier to capture without light. Any error in DD-RSH-CAM's gap passes into these energies. Stiff modes rule the phonons' mean energy, so the Huang–Rhys factor is a lower bound. This isn't the light of a transition within Mo's own d or f shells, which wasn't calculated. This hybrid's light, as it's calculated here, wasn't checked against measurement.", "Where Mo has a partly filled d or f shell, its levels are less sure, since its starting structures and spins come from semilocal functionals, and a hybrid too can misplace such a shell. No run was made at a negative charge, since the search stops where PBEsol shows no level of the defect's own for more electrons, so such a state isn't ruled out. At a charge of +6 the correction for the cell's size is 4.9 eV. It takes the charge as a point, and hasn't been tested here at so high a charge, so what rests on that state is less sure than usual.", "In our tests on oxides of Zn, Cd or main-group metals, DD-RSH-CAM's gap was usually wider than the measured one, in nine of them by 0.7 eV on average. So this gap may be too wide, and levels may lie nearer one edge or both than is given."]}, "run_times": ["HSE06 single point, with a search for lower states, in our DFT code, 2 runs (80 to 81 atoms): 388 to 1,058 s each on 8 vCPUs (AMD EPYC, Intel Xeon).", "HSE06 relaxation, with a search for lower states, in our DFT code, 8 runs (80 to 81 atoms): 232 to 4,194 s each on 8 vCPUs (AMD EPYC, Intel Xeon).", "HSE06 band edges of the host in our DFT code (40 atoms): 54 s on 16 vCPUs (AMD EPYC).", "HSE06 relaxation of the host's own cell in our DFT code (40 atoms): 318 s on 8 vCPUs (Intel Xeon).", "HSE06 band edges of the host in our DFT code (40 atoms): 151 s on 8 vCPUs (Intel Xeon).", "DD-RSH-CAM single point, with a search for lower states, in our DFT code, 2 runs (80 to 81 atoms): 528 to 1,444 s each on 8 vCPUs (AMD EPYC, Intel Xeon).", "DD-RSH-CAM relaxation, with a search for lower states, in our DFT code, 8 runs (80 to 81 atoms): 414 to 8,582 s each on 8 vCPUs (AMD EPYC, Intel Xeon).", "DD-RSH-CAM band edges of the host in our DFT code (40 atoms): 93 s on 16 vCPUs (AMD EPYC).", "DD-RSH-CAM relaxation of the host's own cell in our DFT code (40 atoms): 278 s on 8 vCPUs (AMD EPYC).", "DD-RSH-CAM band edges of the host in our DFT code (40 atoms): 675 s on 8 vCPUs (Intel Xeon).", "HSE06 single point of a reference in our DFT code (1 atoms): 21 s on 8 vCPUs (AMD EPYC).", "r²SCAN single point, with a search for lower states, in our DFT code, 8 runs (80 to 81 atoms): 51 to 411 s each on 8 vCPUs (AMD EPYC, Intel Xeon).", "r²SCAN single point of a reference in our DFT code (1 atoms): 4 s on 8 vCPUs (AMD EPYC).", "G₀W₀ of the host in our DFT code (40 atoms): 73 s on 16 vCPUs (Intel Xeon).", "G₀W₀ of a doped supercell in our DFT code, 2 runs (81 atoms): 148 to 151 s each on 16 vCPUs (Intel Xeon)."]}